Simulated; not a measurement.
{"formula": "Ir", "space_group": "Fm-3m", "property": "relaxed structure and ground state", "method": {"name": "rev-vdW-DF2", "program": "VASP 6.6.1", "in_general": "The crystal is relaxed with density functional theory in VASP, a plane-wave PAW code, using rev-vdW-DF2, a nonlocal van der Waals functional, with spin. DFT starts from a learned potential's guess (PET-MAD or PET-OMat) where that lies near the starting structure, and from the starting structure too where the guess goes far. A few collinear magnetic orders are tried wherever a moment survives, and the relaxation keeps the starting symmetry unless such an order lowers it. All this is at 0 K, for perfectly ordered crystals, without zero-point energy, spin–orbit coupling or a Hubbard U. VASP gives the energies, forces and stresses, and our own optimiser moves the atoms and the cell, with the stress corrected for the finite cutoff."}, "structure": {"cell": {"a": 3.855}, "sites": [["Ir", "4a", 0, 0, 0]], "relaxed_in": "rev-vdW-DF2", "starting_structure": "a measured one from the Crystallography Open Database", "before_relaxation": {"space_group": "Fm-3m", "cell": {"a": 3.839}, "sites": [["Ir", "4a", 0, 0, 0]]}}, "values": {"volume_Å3_per_atom": 14.33, "density_g_per_cm3": 22.28, "formation_energy_eV_per_atom": 0.0, "band_gap_eV": 0.0, "magnetic_order": "none"}, "measured": ["Measured at an unlisted temperature: a = 3.839 Å (Wyckoff, Crystal Structures, volume 1, 1963; COD 9008470). The relaxed volume is 1.3% larger."], "notes_on_the_results": {"notes": ["Relaxed Ir: space group Fm-3m, 1 atom in the primitive cell, 14.33 Å³ per atom, 22.28 g/cm³", "Neighbours: Ir has 12 Ir at 2.73 Å [cuboctahedron].", "Formation energy: 0.000 eV per atom, from fcc Ir (space group Fm-3m).", "Magnetism: no moments. No lower state came from starting with parallel or opposed spins.", "Band gap (rev-vdW-DF2): none, so it is a metal. The density of states at the Fermi level, averaged over about 0.1 eV, is 0.95 per eV per atom."]}, "run_times": {"this_calculation": ["VASP, rev-vdW-DF2 single point, 5 runs (light settings): from 8 s (1 atom, 14×14×14 k-mesh) to 41 s (2 atoms, 1,372 k-points, spin-polarised) on 16 vCPUs, summing to 98 s.", "The learned potential PET-OMat, finite-difference Hessian to precondition DFT's relaxation, 2 runs (1 atom): 9 s each on 4 vCPUs (AMD EPYC).", "VASP, rev-vdW-DF2 relaxation, 2 runs (1 atom, 3 steps): 34 s (15×15×15 k-mesh) and 35 s (20×20×20 k-mesh) on 16 vCPUs.", "VASP, rev-vdW-DF2 single point with band energies (1 atom, 14×14×14 k-mesh, bands at 232 k-points): 22 s on 16 vCPUs (AMD EPYC).", "Together these used 52 vCPU-minutes."]}}